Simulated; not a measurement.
{"material": "GaN with Gd on 33.3% of the cation sites, as a (0001) film at +2% biaxial strain", "series": ["GaN with 16 X on cation sites, in a cell of 48 formula units, as a film at +2% strain: the element X changes", "GaN with n Gd on cation sites, in a cell of 48 formula units, as a film at +2% strain: the number n changes", "GaN with 16 Gd on cation sites, in a cell of 48 formula units, as a film: the strain changes"], "method": "Plane-wave PAW DFT in our DFT code, with static nuclei, in a neutral periodic cell of 48 formula units, Ga32Gd16N48. Structures were searched with the learned potential PET-MAD, which also proposed the steps, and relaxed on r²SCAN+rVV10's forces at the k-point (¼, ¼, ¼). Values in r²SCAN, PBEsol and LDA are each relaxed again in that functional, on its own lattice, and HSE06's are single points on the r²SCAN+rVV10 structures. Energies, gaps and charges are taken on four k-points that include Γ, after a search for lower electronic states, which also tries spin in the main method, and in the others if the gap is narrow. A gap is between the last filled and the first empty level there, a defect's included. The smooth cutoff is centred at 570 eV, or 510 eV in HSE06. The film is a bulk cell with no surfaces, whose plane is held at this strain from the same composition's stress-free wurtzite phase (positive is tensile). Its height is free. The cations are in one fixed quasi-random arrangement. The 4f shell of Gd is held in the core. Coordinations are Hoppe's effective ones, with their weighted bond lengths. The layered structure is the wurtzite's own cell, relaxed with each column's mean buckling held at zero, so it needn't be a minimum. Two cells' levels are lined up by the mean electrostatic potential at their N atoms. There is no vibrational, surface or interface energy.", "known_errors": ["The checks against measurements give mean differences, for r²SCAN+rVV10 unless another method is named. Our marks were set beforehand. A value's is in brackets, and changes between compositions or stresses have to be within 50% of their size, with 80% going the right way.", "The lattice constant a, against AlScN and GaScN films: 0.8% off on 13 values (mark 1%); the changes are 31% off; 9 of 9 go the right way. This met our marks.", "The ratio c/a, against AlScN, AlBN, GaScN and ZnMgO films: 0.9% off on 20 values (mark 1.5%); the changes are 33% off; 12 of 12 go the right way. This met our marks.", "The HSE06 gap, against AlScN, AlBN, AlYN and ZnMgO films: 12% off on 13 values (mark 10%); the changes are 39% off; 7 of 8 go the right way. This missed our marks.", "The dopant's share past which rock salt is lower than wurtzite, against where it first appears in films: 33% off on 4 values (mark 25%). This missed our marks. It's 49% against 35 to 40% in AlScN, 37% against 58% in ZnMgO, and 19% against 30% in AlCrN.", "Other dopants weren't checked, nor the effects of vacancies or strain.", "VASP's r²SCAN+rVV10 differs by 1% on 7 energies (of 339 meV per formula unit on average).", "In undoped crystals, on 33 energies (of 350 meV per formula unit on average), the differences from the RPA are 3% for r²SCAN+rVV10, 5% for r²SCAN, 9% for PBEsol, 6% for LDA and 4% for HSE06.", "A doped cell's stress-free phases are searched twice, the second time harder. So a lower form may remain.", "Another quasi-random arrangement of the dopants changed 36 energies between phases by 5% on average, and 27 meV per formula unit at most."], "energy_over_the_wurtzite_phase_meV_per_formula_unit": {"layered hexagonal (held flat)": {"r²SCAN+rVV10": 282.7, "r²SCAN": 280.8, "PBEsol": 260.0, "LDA": 273.0, "HSE06": 288.6, "methods_agree_on_the_sign": "yes"}}, "lowest_of_these": {"r²SCAN+rVV10": "wurtzite", "r²SCAN": "wurtzite", "PBEsol": "wurtzite", "LDA": "wurtzite", "HSE06": "wurtzite"}, "changes": {"from": "GaN with Gd on 33.3% of the cation sites, as a (0001) film at 0% biaxial strain", "the layered hexagonal (held flat) phase's energy over the wurtzite phase's, in meV per formula unit": {"r²SCAN+rVV10": -71.4, "r²SCAN": -63.6, "PBEsol": -70.9, "LDA": -76.9, "HSE06": -64.5, "methods_agree_on_the_sign": "yes"}, "the wurtzite phase's gap, in eV": {"r²SCAN+rVV10": -0.12, "r²SCAN": -0.12, "PBEsol": -0.1, "LDA": -0.1, "HSE06": -0.16, "methods_agree_on_the_sign": "yes"}, "the wurtzite phase's last filled and first empty levels, in eV": {"HSE06": [0.07, -0.09]}}, "phases": {"wurtzite": {"search": "PET-MAD relaxed 17 starts, of which 17 kept this phase, and r²SCAN+rVV10 refined 1.", "r²SCAN+rVV10": {"a_A": 3.472, "c_A": 5.246, "c_over_a": 1.511, "mean_u": 0.3967, "least_and_most_buckling_of_a_column_A": [0.23, 0.7], "volume_per_cation_site_A3": 27.39, "by_element": {"Ga": {"coordination": 3.9, "bond_A": 1.989, "bader_charge_e": 1.6}, "Gd": {"coordination": 4.1, "bond_A": 2.282, "bader_charge_e": 1.89}, "N": {"coordination": 3.5, "bond_A": 2.039, "bader_charge_e": -1.7}}, "mean_stress_in_the_plane_GPa": 4.5}, "r²SCAN": {"a_A": 3.481, "c_A": 5.264}, "PBEsol": {"a_A": 3.473, "c_A": 5.235}, "LDA": {"a_A": 3.441, "c_A": 5.186}, "gap_eV": {"r²SCAN+rVV10": 1.97, "r²SCAN": 1.98, "PBEsol": 1.57, "LDA": 1.72, "HSE06": 2.74}}, "layered hexagonal (held flat)": {"r²SCAN+rVV10": {"a_A": 3.472, "c_A": 5.091, "c_over_a": 1.466, "mean_u": 0.5, "least_and_most_buckling_of_a_column_A": [0.0, 0.0], "volume_per_cation_site_A3": 26.58, "by_element": {"Ga": {"coordination": 3.4, "bond_A": 1.931, "bader_charge_e": 1.61}, "Gd": {"coordination": 4.3, "bond_A": 2.265, "bader_charge_e": 1.89}, "N": {"coordination": 2.9, "bond_A": 1.977, "bader_charge_e": -1.71}}, "mean_stress_in_the_plane_GPa": -5.7}, "r²SCAN": {"a_A": 3.481, "c_A": 5.147}, "PBEsol": {"a_A": 3.473, "c_A": 5.051}, "LDA": {"a_A": 3.441, "c_A": 4.992}, "gap_eV": {"r²SCAN+rVV10": 1.51, "r²SCAN": 1.51, "PBEsol": 1.11, "LDA": 1.23, "HSE06": 2.33}, "last_filled_and_first_empty_levels'_shifts_from_the_wurtzite_phase_eV": {"HSE06": [0.49, 0.09]}}}, "r²SCAN+rVV10_structure_of_the_wurtzite_phase": {"cell_A": [[10.417, 0.0, 0.0], [0.0, 12.028, 0.0], [0.0, 0.0, 10.493]], "fractional_positions": {"Ga": "0.9987 0.0176 0.9986; 0.1675 0.2402 0.0006; 0.9969 0.1564 0.2508; 0.9911 0.0122 0.5046; 0.1419 0.2583 0.5027; 0.9912 0.1732 0.7526; 0.1615 0.4119 0.7537; 0.9891 0.6732 0.2627; 0.1499 0.9279 0.2613; 0.9854 0.4936 0.5150; 0.9919 0.6730 0.7442; 0.1559 0.9234 0.7524; 0.3320 0.1686 0.2683; 0.5105 0.4031 0.2659; 0.5185 0.2466 0.4988; 0.3408 0.4948 0.0121; 0.5036 0.7434 0.9970; 0.5213 0.9199 0.2616; 0.5198 0.7494 0.5080; 0.5092 0.9071 0.7457; 0.8312 0.2445 0.9966; 0.6749 0.1564 0.2640; 0.6799 0.9946 0.5062; 0.8322 0.2480 0.5074; 0.6777 0.1625 0.7444; 0.8284 0.4114 0.7500; 0.6526 0.4963 0.9982; 0.8419 0.9217 0.2627; 0.6832 0.5018 0.5093; 0.8279 0.7500 0.5114; 0.6758 0.6681 0.7499; 0.8434 0.9270 0.7444", "Gd": "0.1558 0.4065 0.2282; 0.9909 0.4945 0.9694; 0.1496 0.7607 0.0063; 0.1501 0.7573 0.4901; 0.3348 0.9968 0.0085; 0.5039 0.2571 0.0100; 0.3426 0.9983 0.4784; 0.3246 0.1640 0.7284; 0.5106 0.4163 0.7337; 0.3443 0.6753 0.2380; 0.3293 0.4894 0.4801; 0.3352 0.6703 0.7502; 0.6718 0.0011 0.9943; 0.8301 0.4078 0.2486; 0.8242 0.7612 0.9858; 0.6766 0.6671 0.2489", "N": "0.9965 0.0025 0.1903; 0.1652 0.2186 0.1893; 0.9893 0.1694 0.4404; 0.1299 0.4114 0.4429; 0.9998 0.0127 0.6905; 0.1353 0.2608 0.6890; 0.9989 0.1774 0.9411; 0.1858 0.4038 0.9579; 0.9884 0.5271 0.1832; 0.1503 0.7639 0.2322; 0.9699 0.6515 0.4517; 0.1409 0.9396 0.4424; 0.9959 0.4992 0.7108; 0.1473 0.7621 0.7122; 0.9906 0.6705 0.9251; 0.1471 0.9384 0.9376; 0.3416 0.0010 0.2353; 0.5051 0.2391 0.2279; 0.3276 0.1941 0.4590; 0.5310 0.4081 0.4571; 0.3345 0.9746 0.7012; 0.5226 0.2334 0.6851; 0.3249 0.1719 0.9429; 0.4928 0.4321 0.9450; 0.3519 0.4816 0.2161; 0.5157 0.7760 0.1803; 0.3526 0.6801 0.4624; 0.5355 0.9038 0.4455; 0.3115 0.4888 0.6940; 0.5273 0.7519 0.6914; 0.3367 0.6583 0.9816; 0.5035 0.8923 0.9283; 0.6771 0.0008 0.2127; 0.8341 0.2248 0.1849; 0.6764 0.1593 0.4503; 0.8315 0.4102 0.4649; 0.6743 0.9986 0.6962; 0.8327 0.2495 0.6935; 0.6796 0.1745 0.9283; 0.8017 0.4024 0.9406; 0.6475 0.4857 0.1850; 0.8522 0.7695 0.2007; 0.6740 0.6629 0.4613; 0.8401 0.9166 0.4525; 0.6939 0.5137 0.6927; 0.8339 0.7588 0.7010; 0.6496 0.6520 0.9399; 0.8566 0.9379 0.9270"}}, "run_times": ["one phase's search with PET-MAD, and its r²SCAN+rVV10 relaxations in our DFT code, 2 runs (96 atoms): 214 to 396 s each on 4 vCPUs (AMD EPYC).", "one phase's r²SCAN+rVV10 relaxations in our DFT code as a clamped film, with starts and steps from PET-MAD (96 atoms): 305 s on 8 vCPUs (Intel Xeon).", "one route's r²SCAN+rVV10 relaxations and elastic bands in our DFT code, with starts and steps from PET-MAD (96 atoms): 1,226 s on 8 vCPUs (AMD EPYC 9755).", "r²SCAN+rVV10 single points in our DFT code, with a search for lower electronic states and Bader charges (96 atoms): 871 s on 8 vCPUs (AMD EPYC 9755).", "the phases, bands and saddle relaxed again in r²SCAN, in our DFT code, with steps from PET-MAD (96 atoms): 1,286 s on 8 vCPUs (AMD EPYC 9755).", "r²SCAN single points in our DFT code, with a search for lower electronic states (96 atoms): 320 s on 8 vCPUs (AMD EPYC 9755).", "the phases, bands and saddle relaxed again in PBEsol, in our DFT code, with steps from PET-MAD (96 atoms): 529 s on 8 vCPUs (AMD EPYC 9755).", "PBEsol single points in our DFT code, with a search for lower electronic states (96 atoms): 249 s on 8 vCPUs (AMD EPYC 9755).", "the phases, bands and saddle relaxed again in LDA, in our DFT code, with steps from PET-MAD (96 atoms): 745 s on 8 vCPUs (AMD EPYC 9755).", "LDA single points in our DFT code, with a search for lower electronic states (96 atoms): 220 s on 8 vCPUs (AMD EPYC 9755).", "HSE06 single points in our DFT code, with a search for lower electronic states (96 atoms): 35 s on one H100."]}